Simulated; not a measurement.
{"formula": "NiMn2Te4", "space_group": "C2/m", "property": "orbital make-up of the electronic states", "method": {"name": "r²SCAN, with Löwdin's projections of the states", "program": "our DFT code", "known_error": "In our tests on 61 crystals, our DFT code and VASP agreed within 0.05 eV on a centre and 1 point on a share nine times in ten, but another choice of orbitals often changes a share by 10 to 60% of itself, and typically moves a centre by 0.1 eV, or by 0.3 for an early metal's d and 0.7 for a metal's p."}, "notes": ["Our DFT code projects the states on free atoms' orbitals, made orthogonal by Löwdin's method, and our own script averages over energy, so counts and shares are approximate.", "A shell's centre is the mean energy of the middle 80% of its filled states, over all its element's atoms, and its marks are the means around their 10% and 90% points. Its count includes its share of the bonds, so a formally empty shell has one too.", "Energies are from the Fermi level, and states are counted down to −12 eV, or −17 for Te 5s and Te 5p. A shell may have gaps between its marks, so its centre is a mean and needn't be a level. Weight in a distant band can pull a mark far out, and the centre too.", "Densities of states are of both spins, and are converged to about 5%, except beside narrow peaks and in dips. Those at the Fermi level are averaged over about 0.1 eV, so beside a steep edge they take in its tail.", "The rest of the states lies in shells that aren't named, such as most elements' outer s, or in no orbital, as between the atoms. Most metals' empty p shells aren't projected on, so their neighbours' counts and shares take in part of that weight.", "These states are calculated without spin–orbit coupling, which would split Te 5p.", "The remaining notes are on the crystal's structure and ground state.", "r²SCAN can give a metal moments that are too large, or that the real one lacks, and can choose the wrong order."], "caution": "The crystal's structure or ground state is in some doubt; see the notes after the results.", "structure": {"cell": {"a": 13.659, "b": 4.008, "c": 6.949, "beta": 119.26}, "sites": [["Ni", "2a", 0, 0, 0], ["Mn", "4i", 0.2565, 0, 0.2731], ["Te", "4i", 0.1123, 0, 0.4481], ["Te", "4i", 0.3739, 0, 0.0321]], "relaxed_in": "r²SCAN", "starting_structure": "a calculated one from the Alexandria database"}, "values": {"filled_shells": {"Ni 3d": {"electrons_per_atom": 8.8, "centre_eV": -2.28, "lower_mark_eV": -3.9, "upper_mark_eV": -1.0}, "Mn 3d": {"electrons_per_atom": 5.5, "centre_eV": -3.42, "lower_mark_eV": -4.6, "upper_mark_eV": -1.6}, "Te 5s": {"electrons_per_atom": 1.9, "centre_eV": -11.56, "lower_mark_eV": -12.5, "upper_mark_eV": -8.2}, "Te 5p": {"electrons_per_atom": 4.5, "centre_eV": -3.21, "lower_mark_eV": -5.5, "upper_mark_eV": -0.8}}, "states_at_the_fermi_level_per_eV_per_atom": 0.35, "mean_states_per_eV_per_atom_in_ranges_from_the_fermi_level": {"−1.5 to 0 eV": 0.62, "−0.3 to 0 eV": 0.37, "0 to 0.3 eV": 0.39, "0 to 1.5 eV": 0.53}, "shares_at_the_fermi_level_percent": {"Te 5p": 65, "Ni 3d": 15, "Mn 3d": 13, "Te 5s": 2, "the rest": 5}, "states_at_the_fermi_level_per_eV_per_atom_of_its_element": {"Ni 3d": 0.36, "Mn 3d": 0.16, "Te 5s": 0.011, "Te 5p": 0.4}}, "ground_state": {"method": "r²SCAN", "program": "our DFT code", "energy_above_hull_meV_per_atom": 85, "magnetic_order": "ferrimagnetic"}, "notes_on_the_results": {"notes": ["Within 1.5 eV of the Fermi level the density of states, per eV and atom and averaged over about 0.1 eV, is highest (1.07) at +1.40 eV. Within 1.5 eV of the Fermi level it is lowest (0.31) at +0.80 eV.", "The remaining notes are on the crystal's structure and ground state.", "Another structure of this formula, one from Alexandria in space group Fd-3m, lies 17 meV per atom below the crystal."]}, "run_times": {"this_property": ["Our DFT code, r²SCAN single point with density of states (7 atoms, 486 k-points, 3,179-point k-mesh for the density of states, spin-polarised): 84 s on 16 vCPUs (AMD EPYC)."]}}